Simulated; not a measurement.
{"material": "amorphous SiO₂/largely crystalline HfO₂ with an oxide layer of 75% Ge and 25% Ca", "family": "dipole layers between amorphous silica and largely crystalline hafnia", "design": {"dopant": "Ge", "codopant": "Ca", "share": 25}, "added_cations_1e14_per_cm2": {"Ca": 1.81, "Ge": 5.44}, "method": "Learned potentials made this structure. NEP89 quenched the two films, and PET-MAD relaxed them, and then, with every mass set to 25 u, melted the middle of the stack at 5000 K, held it at 3200 K for 4.5 ps, cooled it to 1400 K in 9 ps and then to 100 K, and relaxed it. r²SCAN at 500 eV (PAW, Γ point, dipole correction) then relaxed it for up to 12 steps, towards 0.12 eV/Å. Atoms tagged 0 stayed where the potentials put them, and those tagged 2 moved as one body. The undoped stacks' and crystalline oxides' values were calculated beforehand in the DFT code, with the same PAW files. A threshold shift is the vacuum step of a blank, which is the same stack with a layer of HfO₂, less this stack's.", "check_against_measurements": "This method missed its check: for six elements, differences between mean shifts were 0.32 V off, where 0.25 was allowed and predicting no change gives 0.44. That supports a large change's direction, and not its size. The other quantities are unchecked. No measured shift was compared for Ca. No measured shift was compared for Ge.", "limits": "There is no silicon channel, gate metal or fixed charge, and the layer was put at the interface by hand. The potentials have no explicit long-range electrostatics. PET-MAD's energies favour large dipoles more than r²SCAN's do, so it probably exaggerates differences between layers. The slab's free faces can set its gap. The melt's height is fixed by an assumed volume for each oxide, which the added thickness mostly repeats.", "note": "This is one small glass. Its step scatters from glass to glass by 0.6 to 1.2 V, depending on the layer, so only the mean of many is a prediction. A state's shares are as the DFT code divides it among the atoms, and another division would give other shares.", "zero_of_the_shifts": "The blank only adds HfO₂ to HfO₂, which should shift nothing, yet its vacuum step lies 0.26 ± 0.05 V from that of the stack with no layer, for an unknown cause. So the zero of these shifts is unsure by about that much, and those from the blank were mostly more negative than the measured ones. This layer's mean shift is negative from the blank and positive from the stack with no layer, so the calculation doesn't show which way it moves a threshold.", "threshold_shift_of_all_cells_V": {"mean": -0.26, "standard_error": 0.087, "cells": 128, "mean_from_the_stack_with_no_layer": 0.005}, "r2SCAN": {"vacuum_step_hafnia_less_silica_eV": -1.839, "slab_gap_eV": 3.664, "highest_filled_state_shares": {"Si": 0.01, "O": 0.95, "Hf": 0.04, "Ge": 0.0, "Ca": 0.0}, "lowest_empty_state_shares": {"Si": 0.0, "O": 0.4, "Hf": 0.6, "Ge": 0.0, "Ca": 0.0}, "threshold_shift_V": 0.446, "largest_force_left_eV_per_angstrom": 1.939, "dopants": {"Ca": {"effective_coordination_number": 4.14, "oxygen_bond_angstrom": 2.318, "share_of_its_oxygens_on_Si": 0.5, "share_of_its_oxygens_on_Hf": 0.38}, "Ge": {"effective_coordination_number": 4.21, "oxygen_bond_angstrom": 1.767, "share_of_its_oxygens_on_Si": 0.3, "share_of_its_oxygens_on_Hf": 0.61}}, "Si_O_Si_bridges": 41, "oxygens_on_one_Si": 14, "O_O_bonds": 0}, "structure_from_the_learned_potentials": {"cell_angstrom": [10.5, 10.5, 29.0], "elements": "Si O O O O O O O O O Si Si O Si O O O O O Si O O Si Si Si O O Si O O O O O Si Si Si Si O O O Si O Si O O Si O Si O O O O O O O Si Si O O Si O Si Si O O Si O O O O O Si Hf Hf O Hf Hf O O O Hf O Hf O O O O O O O O O O O Hf Hf O O O O O O O O O O O Hf O O O Hf O Hf Hf O Hf O O Hf O Hf Hf O O Hf O O Hf O O Hf Hf O Hf O O O Hf O Hf O O Hf O Ge O O O Ca O O Ge Ge Ge O Ge O Ge O O O O O Ca O", "tags": "0100100000001111101000011001101000111101010101101010101100100110000111101112121222122222222111221122211212211212121112121222111221112121111212211111111111111111111111", "positions_angstrom": [[1.001, 0.464, 6.274], [0.87, 9.512, 10.213], [0.733, 9.462, 5.648], [10.414, 1.648, 5.933], [2.946, 9.576, 12.087], [9.079, 9.995, 8.612], [3.467, 5.588, 7.487], [7.79, 6.24, 5.286], [2.524, 7.428, 5.661], [0.857, 7.606, 7.599], [3.625, 1.691, 6.738], [9.263, 5.832, 5.869], [7.675, 4.317, 12.141], [4.518, 9.908, 11.917], [7.957, 4.86, 9.618], [3.451, 3.694, 14.5], [7.058, 6.611, 11.504], [1.061, 4.887, 7.836], [8.672, 0.606, 12.298], [0.24, 6.236, 8.229], [2.949, 3.075, 7.225], [9.174, 3.035, 7.966], [0.988, 7.881, 5.997], [3.839, 4.6, 18.26], [4.382, 3.547, 10.579], [4.939, 6.402, 5.338], [7.831, 2.153, 5.908], [9.078, 1.719, 11.23], [10.449, 6.419, 9.802], [4.55, 7.909, 7.419], [4.883, 2.164, 9.908], [6.599, 3.22, 7.966], [0.977, 0.293, 7.88], [2.572, 4.368, 8.099], [6.994, 5.093, 10.911], [0.05, 0.016, 9.203], [9.117, 4.25, 12.884], [7.418, 9.008, 10.454], [10.41, 6.859, 5.277], [5.408, 8.48, 12.151], [3.802, 6.824, 6.454], [2.906, 6.96, 19.62], [9.294, 2.764, 6.342], [1.435, 7.515, 11.829], [5.089, 1.95, 6.07], [6.306, 7.936, 10.936], [3.074, 4.072, 9.665], [7.906, 3.385, 8.943], [9.229, 7.556, 12.448], [3.947, 0.714, 7.972], [5.127, 0.511, 12.821], [9.305, 6.053, 7.493], [10.265, 1.294, 10.183], [6.349, 5.993, 7.448], [5.544, 4.672, 10.403], [4.884, 3.839, 13.715], [7.565, 9.588, 8.942], [6.233, 4.165, 5.512], [10.339, 5.135, 12.297], [6.339, 5.727, 5.842], [6.504, 0.295, 8.716], [4.996, 0.714, 9.213], [1.484, 9.146, 11.683], [2.498, 0.951, 5.827], [7.126, 8.416, 7.923], [6.422, 2.822, 6.379], [9.533, 4.225, 5.617], [0.482, 9.674, 12.891], [5.494, 7.322, 9.696], [4.345, 3.364, 12.181], [4.62, 10.083, 10.287], [5.906, 7.376, 8.154], [1.443, 5.446, 19.025], [8.809, 3.501, 19.3], [0.819, 2.774, 15.261], [8.766, 7.055, 23.295], [4.804, 7.659, 19.696], [1.762, 8.309, 21.71], [6.814, 7.048, 19.63], [1.766, 0.335, 21.905], [3.515, 9.722, 22.194], [5.265, 8.31, 21.712], [8.849, 7.419, 19.673], [0.018, 5.905, 23.718], [3.515, 3.098, 23.665], [8.765, 5.583, 21.908], [0.015, 8.345, 23.667], [5.264, 3.059, 21.709], [7.011, 3.097, 23.664], [7.014, 8.348, 23.67], [3.516, 0.658, 23.719], [8.752, 8.723, 18.215], [3.065, 4.296, 19.795], [8.709, 4.654, 14.401], [3.515, 4.47, 22.194], [0.015, 9.72, 22.196], [0.338, 7.046, 19.559], [7.107, 4.398, 20.071], [0.016, 3.097, 23.663], [7.014, 0.658, 23.723], [1.766, 3.06, 21.709], [6.916, 9.98, 20.099], [0.078, 4.326, 20.146], [3.516, 5.908, 23.721], [1.266, 3.498, 18.117], [8.764, 8.31, 21.712], [5.267, 0.334, 21.904], [0.28, 1.97, 17.03], [6.093, 2.947, 14.496], [5.264, 5.584, 21.905], [3.605, 9.383, 20.078], [7.015, 9.72, 22.198], [9.348, 0.483, 17.457], [1.767, 7.055, 23.292], [5.583, 1.13, 19.774], [3.675, 1.675, 20.052], [8.83, 0.226, 19.334], [8.764, 0.333, 21.909], [1.24, 8.831, 17.648], [5.266, 1.805, 23.292], [8.746, 5.649, 18.68], [8.765, 1.806, 23.294], [5.265, 7.055, 23.294], [7.014, 5.909, 23.718], [5.396, 5.344, 13.722], [10.162, 9.238, 16.591], [5.1, 0.711, 17.912], [0.016, 0.658, 23.719], [1.766, 1.807, 23.292], [10.403, 7.744, 15.185], [10.441, 9.616, 20.13], [1.839, 2.392, 19.716], [7.014, 4.471, 22.194], [9.219, 3.21, 17.3], [0.016, 4.471, 22.193], [7.512, 1.837, 19.41], [5.038, 8.481, 17.909], [0.556, 0.287, 15.664], [10.235, 1.067, 13.94], [1.768, 5.585, 21.902], [7.741, 3.463, 15.718], [3.511, 8.349, 23.664], [8.764, 3.059, 21.71], [1.724, 8.655, 19.519], [6.908, 6.535, 16.841], [2.411, 2.31, 14.542], [6.892, 4.037, 17.451], [1.631, 1.504, 13.229], [10.256, 1.776, 19.521], [6.85, 6.794, 13.914], [8.652, 1.86, 14.999], [2.733, 5.476, 17.496], [10.475, 6.647, 11.51], [6.869, 5.479, 18.501], [6.174, 8.075, 16.722], [7.957, 2.373, 10.237], [3.686, 1.51, 17.278], [4.21, 3.193, 17.609], [9.881, 8.543, 13.751], [5.037, 5.622, 18.698], [6.376, 8.775, 15.209], [3.39, 1.232, 15.594], [8.937, 9.776, 14.541], [2.088, 1.127, 18.018], [6.881, 0.515, 14.075], [9.685, 2.772, 12.424]]}, "structure_after_r2SCAN": {"cell_angstrom": [10.5, 10.5, 29.0], "elements": "Si O O O O O O O O O Si Si O Si O O O O O Si O O Si Si Si O O Si O O O O O Si Si Si Si O O O Si O Si O O Si O Si O O O O O O O Si Si O O Si O Si Si O O Si O O O O O Si Hf Hf O Hf Hf O O O Hf O Hf O O O O O O O O O O O Hf Hf O O O O O O O O O O O Hf O O O Hf O Hf Hf O Hf O O Hf O Hf Hf O O Hf O O Hf O O Hf Hf O Hf O O O Hf O Hf O O Hf O Ge O O O Ca O O Ge Ge Ge O Ge O Ge O O O O O Ca O", "tags": "0100100000001111101000011001101000111101010101101010101100100110000111101112121222122222222111221122211212211212121112121222111221112121111212211111111111111111111111", "positions_angstrom": [[1.001, 0.464, 6.274], [0.721, 9.474, 10.249], [0.733, 9.462, 5.648], [10.414, 1.648, 5.933], [2.771, 9.505, 12.032], [9.079, 9.995, 8.612], [3.467, 5.588, 7.487], [7.79, 6.24, 5.286], [2.524, 7.428, 5.661], [0.857, 7.606, 7.599], [3.625, 1.691, 6.738], [9.263, 5.832, 5.869], [7.538, 4.242, 12.136], [4.324, 9.854, 11.831], [7.879, 4.86, 9.658], [3.052, 3.361, 14.414], [6.82, 6.549, 11.669], [1.061, 4.887, 7.836], [8.801, 0.468, 11.928], [0.24, 6.236, 8.229], [2.949, 3.075, 7.225], [9.174, 3.035, 7.966], [0.988, 7.881, 5.997], [2.878, 4.218, 18.021], [4.302, 3.493, 10.567], [4.939, 6.402, 5.338], [7.831, 2.153, 5.908], [9.142, 1.744, 11.063], [10.498, 6.167, 9.793], [4.55, 7.909, 7.419], [4.872, 2.125, 9.932], [6.599, 3.22, 7.966], [0.977, 0.293, 7.88], [2.572, 4.368, 8.099], [6.888, 5.076, 10.939], [0.047, 0.029, 9.191], [8.94, 4.176, 12.942], [7.315, 8.976, 10.446], [10.41, 6.859, 5.277], [5.25, 8.475, 12.124], [3.802, 6.824, 6.454], [1.868, 6.618, 19.182], [9.294, 2.764, 6.342], [1.443, 7.36, 11.764], [5.089, 1.95, 6.07], [6.223, 7.903, 10.972], [3.021, 4.04, 9.661], [7.906, 3.385, 8.943], [9.144, 7.552, 11.803], [3.947, 0.714, 7.972], [4.847, 0.488, 12.747], [9.305, 6.053, 7.493], [10.352, 1.418, 10.024], [6.349, 5.993, 7.448], [5.445, 4.628, 10.449], [4.561, 3.446, 13.761], [7.565, 9.588, 8.942], [6.233, 4.165, 5.512], [10.177, 5.14, 12.51], [6.339, 5.727, 5.842], [6.504, 0.295, 8.716], [4.986, 0.69, 9.206], [1.319, 8.998, 11.695], [2.498, 0.951, 5.827], [7.126, 8.416, 7.923], [6.422, 2.822, 6.379], [9.533, 4.225, 5.617], [0.283, 9.358, 12.944], [5.496, 7.256, 9.693], [4.145, 3.299, 12.161], [4.52, 10.032, 10.219], [5.906, 7.376, 8.154], [0.437, 5.055, 18.69], [7.779, 3.174, 19.061], [0.344, 2.398, 15.084], [7.719, 6.678, 23.012], [3.808, 7.313, 19.38], [0.715, 7.932, 21.428], [5.844, 6.68, 19.438], [0.719, -0.042, 21.622], [2.468, 9.344, 21.911], [4.218, 7.932, 21.43], [7.872, 7.074, 19.481], [-1.029, 5.528, 23.435], [2.468, 2.721, 23.383], [7.718, 5.206, 21.626], [-1.032, 7.968, 23.384], [4.216, 2.682, 21.426], [5.964, 2.72, 23.382], [5.968, 7.971, 23.387], [2.469, 0.281, 23.436], [7.482, 8.36, 17.923], [2.054, 3.964, 19.541], [8.417, 4.434, 14.45], [2.468, 4.093, 21.911], [-1.032, 9.343, 21.914], [-0.668, 6.621, 19.373], [6.055, 4.041, 19.81], [-1.031, 2.72, 23.38], [5.967, 0.281, 23.441], [0.719, 2.683, 21.426], [5.904, 9.686, 19.857], [-0.9, 3.925, 19.86], [2.469, 5.53, 23.438], [0.309, 3.081, 17.844], [7.717, 7.932, 21.43], [4.22, -0.043, 21.622], [-0.657, 1.629, 16.663], [5.594, 2.355, 14.493], [4.217, 5.207, 21.623], [2.534, 8.981, 19.79], [5.968, 9.343, 21.916], [8.334, 0.119, 17.162], [0.72, 6.678, 23.01], [4.568, 0.869, 19.596], [2.62, 1.286, 19.839], [7.798, -0.061, 19.058], [7.717, -0.044, 21.627], [-0.026, 8.352, 17.373], [4.219, 1.428, 23.01], [7.786, 5.306, 18.509], [7.718, 1.429, 23.011], [4.218, 6.678, 23.012], [5.966, 5.532, 23.436], [5.404, 4.781, 14.138], [9.076, 8.955, 16.159], [4.148, 0.294, 17.793], [-1.031, 0.281, 23.437], [0.719, 1.43, 23.009], [9.228, 7.404, 14.76], [9.28, 9.129, 19.826], [0.792, 2.005, 19.454], [5.967, 4.094, 21.911], [8.359, 2.904, 17.125], [-1.031, 4.094, 21.91], [6.51, 1.518, 19.12], [4.42, 8.205, 17.752], [-0.251, -0.124, 15.475], [9.817, 0.843, 13.674], [0.721, 5.208, 21.62], [7.096, 3.299, 15.506], [2.464, 7.972, 23.381], [7.717, 2.682, 21.428], [0.662, 8.254, 19.208], [6.086, 6.201, 16.665], [1.952, 2.016, 14.373], [6.066, 3.688, 17.22], [1.244, 1.253, 13.003], [9.258, 1.349, 19.326], [6.536, 6.566, 14.252], [8.281, 1.699, 14.888], [1.764, 5.002, 17.18], [10.496, 6.472, 11.459], [5.901, 5.143, 18.231], [5.864, 7.913, 16.951], [7.938, 2.348, 10.182], [2.76, 1.095, 17.134], [3.322, 2.768, 17.516], [9.332, 8.374, 13.324], [4.058, 5.283, 18.404], [6.315, 8.648, 15.461], [2.747, 0.834, 15.429], [8.344, 9.643, 13.969], [1.118, 0.719, 17.752], [6.307, 0.196, 14.296], [9.528, 2.734, 12.382]]}, "run_times": ["melt and quench of 2 cells with the learned potential PET-MAD, 64 runs (166 atoms): 2,285 to 4,811 s each on 4 vCPUs (AMD EPYC, Intel Xeon).", "r²SCAN relaxation, 128 runs (166 atoms): 95 to 694 s each on 16 vCPUs (AMD EPYC, Intel Xeon).", "HSE06 single point, 4 runs (166 atoms): 393 to 558 s each on 16 vCPUs (AMD EPYC)."]}